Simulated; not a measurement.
{"material": "amorphous SiO₂/largely crystalline HfO₂ with an oxide layer of 75% Dy and 25% Y", "family": "dipole layers between amorphous silica and largely crystalline hafnia", "design": {"dopant": "Y", "codopant": "Dy", "share": 75}, "added_cations_1e14_per_cm2": {"Dy": 5.44, "Y": 1.81}, "method": "Learned potentials made this structure. NEP89 quenched the two films, and PET-MAD relaxed them, and then, with every mass set to 25 u, melted the middle of the stack at 5000 K, held it at 3200 K for 4.5 ps, cooled it to 1400 K in 9 ps and then to 100 K, and relaxed it. r²SCAN in our DFT code at 500 eV (PAW, Γ point, dipole correction) then relaxed it for up to 12 steps, towards 0.12 eV/Å. Atoms tagged 0 stayed where the potentials put them, and those tagged 2 moved as one body. The undoped stacks' and crystalline oxides' values were calculated beforehand in our DFT code, with the same PAW files. A threshold shift is the vacuum step of a blank, which is the same stack with a layer of HfO₂, less this stack's. The learned potential is poor for open 4f shells, so it melted Y in place of Dy, and only the DFT relaxation tells the two apart. There Dy is trivalent, with its 4f electrons held in the core, so their levels are left out of the gap.", "check_against_measurements": "This method missed its check: for six elements, differences between mean shifts were 0.32 V off, where 0.25 was allowed and predicting no change gives 0.44. That supports a large change's direction, and not its size. The other quantities are unchecked. Measured with Dy alone, in other stacks: about −0.25 V from a 1 nm cap, of which an unknown share reached the interface (Van Elshocht et al., Journal of Vacuum Science and Technology B 27, 209, 2009). Measured with Y alone, in other stacks: −0.14 V for 0.1 nm of its oxide, and −0.22 V for 0.7 nm (Zheng et al., IEEE Transactions on Electron Devices, 2022).", "limits": "There is no silicon channel, gate metal or fixed charge, and the layer was put at the interface by hand. The potentials have no explicit long-range electrostatics. PET-MAD's energies favour large dipoles more than r²SCAN's do, so it probably exaggerates differences between layers. The slab's free faces can set its gap. The melt's height is fixed by an assumed volume for each oxide, which the added thickness mostly repeats.", "note": "This is one small glass. Its step scatters from glass to glass by 0.6 to 1.2 V, depending on the layer, so only the mean of many is a prediction. A state's shares are as our DFT code divides it among the atoms, and another division would give other shares.", "caution": "Some of these results are doubtful; see the notes after them.", "zero_of_the_shifts": "The blank only adds HfO₂ to HfO₂, which should shift nothing, yet its vacuum step lies 0.26 ± 0.05 V from that of the stack with no layer, for an unknown cause. So the zero of these shifts is unsure by about that much, and those from the blank were mostly more negative than the measured ones.", "threshold_shift_of_all_cells_V": {"mean": -0.321, "standard_error": 0.068, "cells": 128, "mean_from_the_stack_with_no_layer": -0.056}, "r2SCAN": {"vacuum_step_hafnia_less_silica_eV": -1.568, "slab_gap_eV": 3.877, "highest_filled_state_shares": {"Si": 0.02, "O": 0.94, "Hf": 0.0, "Y": 0.02, "Dy": 0.02}, "lowest_empty_state_shares": {"Si": 0.0, "O": 0.4, "Hf": 0.6, "Y": 0.0, "Dy": 0.0}, "threshold_shift_V": -0.037, "largest_force_left_eV_per_angstrom": 0.078, "dopants": {"Dy": {"effective_coordination_number": 5.15, "oxygen_bond_angstrom": 2.274, "share_of_its_oxygens_on_Si": 0.48, "share_of_its_oxygens_on_Hf": 0.66}, "Y": {"effective_coordination_number": 5.04, "oxygen_bond_angstrom": 2.297, "share_of_its_oxygens_on_Si": 0.44, "share_of_its_oxygens_on_Hf": 0.44}}, "Si_O_Si_bridges": 40, "oxygens_on_one_Si": 16, "O_O_bonds": 0}, "structure_from_the_learned_potentials": {"cell_angstrom": [10.5, 10.5, 29.0], "elements": "Si Si O O Si O O Si O Si Si Si O O O O Si Si O O O O Si O O O O O Si O Si O O O O O Si O Si O Si O O O O O O O O O Si O Si Si Si Si O Si O O O O O Si Si O O O O O O Si O Hf O Hf O O O O O O O O O Hf O Hf Hf O O O O O O Hf Hf O Hf Hf O O O O O O Hf Hf O Hf Hf Hf O O Hf O Hf O O Hf O Hf O O Hf Hf O Hf O O O O O O Hf O O O O Hf O Hf O O Y O Dy Dy Dy O Dy O O O O Dy O O Y O O O Dy O", "tags": "01100001000110100010110101011010010101101011100000010111000111101101010122212111112121121221121211112112222111212221222222221211222111221122111111111111111111111111", "positions_angstrom": [[4.136, 7.156, 6.381], [7.232, 10.218, 12.03], [7.651, 2.833, 11.238], [8.192, 3.64, 8.7], [0.783, 10.255, 6.033], [3.46, 0.611, 9.065], [5.888, 6.121, 8.6], [5.31, 6.63, 14.644], [10.328, 5.417, 7.978], [1.398, 2.364, 6.527], [1.23, 7.497, 5.952], [7.3, 7.529, 12.905], [8.377, 9.691, 11.005], [1.045, 3.868, 6.103], [1.936, 2.386, 13.983], [9.166, 0.664, 8.898], [3.33, 0.616, 7.458], [4.938, 7.411, 8.997], [8.329, 7.816, 14.11], [4.761, 0.127, 6.919], [5.38, 2.741, 12.854], [10.432, 8.497, 12.024], [5.347, 4.935, 7.578], [2.53, 7.029, 16.188], [4.253, 4.158, 8.487], [6.38, 8.892, 12.525], [7.31, 9.97, 7.134], [1.385, 6.305, 9.861], [9.222, 8.275, 10.998], [4.71, 5.647, 6.262], [8.71, 3.536, 10.255], [0.608, 2.029, 7.908], [0.932, 1.259, 5.398], [1.053, 0.627, 10.174], [3.703, 7.352, 7.94], [4.107, 5.5, 14.616], [5.804, 9.42, 7.202], [5.371, 2.954, 10.268], [10.327, 4.259, 12.368], [8.168, 1.87, 6.753], [10.495, 1.465, 9.281], [9.794, 10.191, 6.63], [6.166, 0.692, 11.318], [2.826, 2.598, 10.46], [6.138, 6.442, 13.236], [0.265, 6.257, 5.509], [1.03, 7.616, 7.582], [5.348, 8.243, 6.134], [2.071, 10.156, 7.052], [5.714, 8.797, 8.706], [7.937, 3.423, 7.126], [10.082, 2.686, 10.194], [8.584, 0.428, 7.376], [2.648, 0.963, 10.398], [3.981, 3.668, 9.982], [2.163, 5.781, 11.174], [6.418, 3.913, 6.949], [10.377, 4.962, 6.416], [2.784, 7.264, 5.524], [4.384, 7.568, 10.494], [2.329, 6.864, 12.357], [9.308, 4.765, 11.164], [10.093, 2.76, 12.92], [0.256, 6.779, 8.747], [6.148, 2.314, 11.523], [8.13, 7.185, 11.561], [2.973, 2.084, 6.828], [9.667, 7.708, 9.513], [0.846, 8.879, 5.182], [1.375, 4.505, 11.851], [8.918, 4.305, 6.171], [4.408, 1.746, 16.121], [3.552, 0.265, 23.754], [10.172, 7.262, 22.29], [6.038, 2.013, 21.99], [8.774, 5.635, 19.622], [6.036, 5.512, 21.998], [7.795, 7.055, 18.709], [4.374, 9.333, 17.668], [4.551, 8.089, 14.496], [1.787, 8.447, 19.102], [4.087, 3.246, 15.638], [0.787, 9.011, 21.998], [9.899, 7.248, 20.28], [0.785, 5.513, 22.004], [0.924, 7.394, 17.543], [1.448, 9.304, 16.694], [2.259, 2.013, 23.382], [3.226, 5.112, 16.476], [8.801, 3.761, 23.759], [8.762, 2.018, 21.795], [4.546, 1.819, 17.795], [6.925, 9.489, 19.238], [3.514, 2.02, 21.798], [4.682, 4.909, 17.816], [10.172, 3.762, 22.287], [3.704, 1.968, 19.699], [10.162, 5.63, 18.154], [0.83, 4.018, 18.48], [8.802, 2.188, 19.577], [6.037, 9.012, 21.995], [9.638, 0.262, 19.99], [10.038, 3.823, 20.174], [3.513, 9.01, 21.802], [3.55, 3.762, 23.757], [8.759, 5.512, 21.802], [2.258, 5.511, 23.387], [3.554, 9.092, 19.567], [2.365, 0.542, 19.343], [6.103, 0.012, 17.865], [2.258, 9.011, 23.386], [8.689, 8.796, 19.661], [8.801, 0.265, 23.749], [8.799, 7.262, 23.76], [7.507, 9.011, 23.383], [10.223, 7.187, 15.92], [10.175, 0.263, 22.282], [6.36, 3.761, 23.808], [3.51, 5.512, 21.8], [7.509, 2.013, 23.379], [3.549, 7.262, 23.755], [4.925, 0.263, 22.284], [6.362, 0.264, 23.808], [1.11, 3.761, 23.814], [3.799, 5.346, 19.623], [7.507, 5.511, 23.385], [2.226, 5.762, 18.359], [8.041, 0.966, 15.221], [1.112, 0.263, 23.808], [1.109, 7.264, 23.818], [6.359, 7.263, 23.811], [7.755, 3.993, 18.994], [7.294, 1.606, 18.392], [10.29, 2.242, 18.142], [4.921, 3.762, 22.283], [8.761, 9.008, 21.8], [4.872, 3.708, 20.202], [2.414, 3.56, 19.566], [0.787, 2.014, 21.995], [4.922, 7.26, 22.284], [1.511, 3.995, 16.533], [3.122, 9.068, 15.713], [4.806, 0.276, 20.135], [6.298, 6.504, 15.9], [1.002, 0.643, 13.295], [10.055, 0.937, 15.086], [0.618, 0.084, 18.196], [8.148, 7.71, 16.402], [3.8, 8.571, 12.302], [3.532, 0.549, 15.571], [6.58, 3.47, 17.256], [6.013, 1.462, 15.928], [2.034, 9.18, 13.982], [7.805, 0.473, 13.341], [8.252, 2.917, 15.797], [0.363, 7.37, 13.837], [7.469, 9.884, 16.433], [2.974, 0.174, 11.755], [10.422, 3.208, 15.08], [3.599, 4.948, 10.937], [4.429, 7.242, 20.062], [10.29, 5.176, 13.73], [3.531, 3.637, 13.356], [9.748, 8.805, 17.984]]}, "structure_after_r2SCAN": {"cell_angstrom": [10.5, 10.5, 29.0], "elements": "Si Si O O Si O O Si O Si Si Si O O O O Si Si O O O O Si O O O O O Si O Si O O O O O Si O Si O Si O O O O O O O O O Si O Si Si Si Si O Si O O O O O Si Si O O O O O O Si O Hf O Hf O O O O O O O O O Hf O Hf Hf O O O O O O Hf Hf O Hf Hf O O O O O O Hf Hf O Hf Hf Hf O O Hf O Hf O O Hf O Hf O O Hf Hf O Hf O O O O O O Hf O O O O Hf O Hf O O Y O Dy Dy Dy O Dy O O O O Dy O O Y O O O Dy O", "tags": "01100001000110100010110101011010010101101011100000010111000111101101010122212111112121121221121211112112222111212221222222221211222111221122111111111111111111111111", "positions_angstrom": [[4.136, 7.156, 6.381], [7.137, 10.153, 11.887], [7.693, 2.693, 11.206], [8.192, 3.64, 8.7], [0.783, 10.255, 6.033], [3.46, 0.611, 9.065], [5.888, 6.121, 8.6], [5.343, 6.393, 14.48], [10.328, 5.417, 7.978], [1.398, 2.364, 6.527], [1.23, 7.497, 5.952], [7.298, 7.47, 12.809], [8.301, 9.667, 10.874], [1.045, 3.868, 6.103], [1.862, 2.117, 13.81], [9.166, 0.664, 8.898], [3.33, 0.616, 7.458], [4.938, 7.411, 8.997], [8.291, 7.776, 14.035], [4.761, 0.127, 6.919], [5.361, 2.62, 12.78], [10.404, 8.672, 12.03], [5.347, 4.935, 7.578], [2.497, 6.799, 16.01], [4.253, 4.158, 8.487], [6.34, 8.8, 12.401], [7.31, 9.97, 7.134], [1.372, 6.26, 9.842], [9.238, 8.332, 10.964], [4.71, 5.647, 6.262], [8.697, 3.503, 10.244], [0.608, 2.029, 7.908], [0.932, 1.259, 5.398], [1.065, 0.66, 10.194], [3.703, 7.352, 7.94], [4.131, 5.28, 14.424], [5.804, 9.42, 7.202], [5.47, 3.021, 10.222], [10.289, 4.183, 12.327], [8.168, 1.87, 6.753], [10.496, 1.47, 9.277], [9.794, 10.191, 6.63], [6.085, 0.634, 11.165], [2.978, 2.525, 10.6], [6.189, 6.314, 13.072], [0.265, 6.257, 5.509], [1.03, 7.616, 7.582], [5.348, 8.243, 6.134], [2.071, 10.156, 7.052], [5.714, 8.797, 8.706], [7.937, 3.423, 7.126], [10.107, 2.721, 10.152], [8.584, 0.428, 7.376], [2.677, 0.909, 10.42], [4.039, 3.655, 9.985], [2.127, 5.69, 11.144], [6.418, 3.913, 6.949], [10.377, 4.962, 6.416], [2.784, 7.264, 5.524], [4.373, 7.506, 10.481], [2.251, 6.776, 12.32], [9.248, 4.74, 11.163], [10.005, 2.689, 12.836], [0.256, 6.779, 8.747], [6.163, 2.248, 11.456], [8.223, 7.177, 11.519], [2.973, 2.084, 6.828], [9.723, 7.76, 9.505], [0.846, 8.879, 5.182], [1.338, 4.389, 11.765], [8.918, 4.305, 6.171], [4.409, 1.544, 15.93], [3.585, 0.034, 23.558], [10.205, 7.032, 22.094], [6.071, 1.783, 21.794], [8.796, 5.406, 19.437], [6.069, 5.282, 21.801], [7.809, 6.826, 18.551], [4.364, 9.092, 17.503], [4.582, 7.862, 14.404], [1.795, 8.232, 18.933], [4.006, 3.017, 15.439], [0.82, 8.781, 21.802], [9.932, 7.017, 20.08], [0.818, 5.283, 21.808], [0.916, 7.17, 17.392], [1.458, 9.083, 16.539], [2.292, 1.783, 23.186], [3.23, 4.888, 16.279], [8.834, 3.531, 23.563], [8.794, 1.788, 21.599], [4.518, 1.613, 17.604], [6.936, 9.233, 19.034], [3.547, 1.79, 21.602], [4.693, 4.686, 17.608], [10.205, 3.532, 22.091], [3.715, 1.743, 19.513], [10.177, 5.397, 17.964], [0.858, 3.801, 18.297], [8.831, 1.966, 19.373], [6.07, 8.782, 21.799], [9.66, 0.039, 19.814], [10.071, 3.596, 19.981], [3.546, 8.78, 21.606], [3.583, 3.532, 23.561], [8.792, 5.281, 21.606], [2.291, 5.281, 23.191], [3.559, 8.862, 19.4], [2.386, 0.303, 19.201], [6.087, -0.192, 17.73], [2.291, 8.781, 23.189], [8.702, 8.571, 19.488], [8.834, 0.035, 23.553], [8.832, 7.032, 23.564], [7.54, 8.781, 23.187], [10.193, 7.031, 15.797], [10.208, 0.033, 22.086], [6.392, 3.531, 23.612], [3.542, 5.281, 21.604], [7.542, 1.783, 23.183], [3.582, 7.031, 23.559], [4.958, 0.033, 22.088], [6.395, 0.034, 23.612], [1.142, 3.531, 23.618], [3.831, 5.115, 19.417], [7.54, 5.281, 23.189], [2.242, 5.532, 18.19], [8.019, 0.766, 15.084], [1.145, 0.033, 23.612], [1.142, 7.034, 23.622], [6.392, 7.033, 23.615], [7.796, 3.763, 18.803], [7.283, 1.393, 18.24], [10.315, 2.013, 17.946], [4.954, 3.532, 22.087], [8.794, 8.778, 21.604], [4.906, 3.478, 20.002], [2.436, 3.336, 19.393], [0.82, 1.784, 21.799], [4.955, 7.03, 22.088], [1.52, 3.778, 16.358], [3.156, 8.835, 15.622], [4.848, 0.054, 19.923], [6.337, 6.222, 15.728], [0.942, 0.322, 13.144], [10.022, 0.673, 14.924], [0.642, -0.14, 18.034], [8.12, 7.533, 16.274], [3.772, 8.455, 12.282], [3.598, 0.301, 15.388], [6.597, 3.266, 17.074], [6.02, 1.319, 15.762], [2.048, 8.985, 13.886], [7.709, 0.403, 13.194], [8.272, 2.693, 15.681], [0.346, 7.271, 13.753], [7.426, 9.691, 16.287], [2.976, 0.022, 11.713], [10.433, 2.947, 14.949], [3.587, 4.908, 10.93], [4.449, 7.011, 19.876], [10.324, 5.087, 13.684], [3.426, 3.401, 13.179], [9.75, 8.611, 17.82]]}, "notes_on_the_results": {"known_limit": "Where our DFT code holds a lanthanide's 4f shell in the core, it uses pslibrary's PAW files with an added f projector. That projector was set by agreement with VASP, so a repeat in VASP isn't wholly independent. "}, "run_times": ["melt and quench of 2 cells with the learned potential PET-MAD, 64 runs (164 atoms): 2,912 to 4,964 s each on 4 vCPUs (AMD EPYC, Intel Xeon).", "r²SCAN relaxation in our DFT code, 128 runs (164 atoms): 131 to 1,145 s each on 16 vCPUs (AMD EPYC, Intel Xeon).", "HSE06 single point in our DFT code, 4 runs (164 atoms): 548 to 1,209 s each on 16 vCPUs (AMD EPYC, Intel Xeon)."]}